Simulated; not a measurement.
{"formula": "V3PN", "space_group": "Cmcm", "property": "surface energy and work function", "of": {"face": "(1 3 0)", "termination": "P, with V at 0.10 Å beneath it as cut"}, "method": {"name": "r²SCAN on a slab", "program": "dft", "known_error": "In our r²SCAN tests, work functions were 0.2 eV too low on average and up to 0.7 (37 faces of 16 crystals), and five elements' mean surface energies within 21% of measurement; compounds' are untested."}, "notes": ["The surface stress is rough: in our test on one face of a metal, it went from 0.8 to 1.9 N/m with the mesh and the thickness.", "The cut breaks 44.7 V–V (2.70 to 3.24 Å), 12.2 V–P (2.34 to 2.41 Å) and 8.1 V–N (2.06 Å) bonds per nm², for the two new faces together.", "The slab is bare and stoichiometric. A learned potential (PET-OMat) chose its cut and starting positions, from which r²SCAN relaxed it. A reconstruction may have been missed, and no other thickness was tried."], "structure": {"cell": {"a": 3.1, "b": 9.652, "c": 7.338}, "sites": [["V", "4c", 0, 0.0661, 0.25], ["V", "8f", 0, 0.3654, 0.0508], ["P", "4c", 0, 0.748, 0.25], ["N", "4a", 0, 0, 0]], "relaxed_in": "r²SCAN", "starting_structure": "a calculated one from the Materials Project", "slab": {"atoms": 50, "thickness_A": 11.2, "surface_cell": {"a": 6.7, "b": 7.34, "gamma": 90.0}}}, "values": {"surface_energy_J_per_m2": 1.23, "work_function_eV": 4.08, "tensile_surface_stress_averaged_over_directions_N_per_m": 3.2, "outer_atoms_move_out_from_slab_middle_A": {"P": 0.09}}, "ground_state": {"method": "r²SCAN", "program": "dft", "energy_above_hull_meV_per_atom": 17, "magnetic_order": "none"}, "run_times": {"this_property": ["The learned potential PET-OMat, first guess at the structure, which DFT may not use (10 atoms): 9 s on 4 vCPUs (AMD EPYC).", "The learned potential PET-OMat, screening and relaxations of candidate slabs, 3 runs (at most 112 atoms): from 33 s (1 face) to 5.0 min (13 faces) on 16 vCPUs (AMD EPYC), summing to 6.5 min.", "r²SCAN relaxation in a fixed cell, 3 runs (cell with vacuum): from 49 s (50 atoms, 30 k-points, 6 steps) to 1.9 min (70 atoms, 20 k-points, 8 steps) on 16 vCPUs, summing to 3.8 min.", "r²SCAN single point, 5 runs: from 20 s (10 atoms, 1,782 k-points) to 71 s (70 atoms, 48 k-points, cell with vacuum) on 16 vCPUs, summing to 4.3 min.", "r²SCAN single point (10 atoms, 2,160 k-points): 97 s on 4 vCPUs (Intel Xeon Platinum 8488C).", "Together these used 4.0 vCPU-hours.", "These runs were for 3 cuts of its faces together."]}}